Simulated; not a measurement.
{"formula": "Pb4Zr3TiO12", "space_group": "I4mm", "property": "quasiparticle band gap", "method": {"name": "G₀W₀ from r²SCAN with the DFT code's correction for the incomplete basis, without phonons or spin–orbit coupling, but for the values that name the coupling", "program": "The DFT code, with the basis correction from", "known_error": "In our tests on 28 compounds of Ti, V or Cr, G₀W₀ from r²SCAN with the basis correction and the self-energy's diagonal alone missed 9 measured band gaps by 0.3 eV on average (by 6% in the median) and by 0.9 at worst, and was too wide in 7 and too narrow in 2. It lay from 0.27 eV below to 2.61 eV above the 19 measured optical gaps, which excitons can lower, and differed from them by 32% in the median. Spin–orbit coupling was included in 24 of those tests."}, "notes": ["Whether the gap is direct is left open, since the calculated cell is nearly 4 copies of a smaller one, whose bands it folds together.", "For the gap with spin–orbit coupling, each band edge is moved as the coupling moves it in r²SCAN.", "Excitons absorb light below this gap: by some tens of meV in a covalent semiconductor, by up to several tenths of an eV in an oxide, and by 1 to 4 eV where molecular ions or separate groups, such as NO₂⁻ or VO₄³⁻, hold them."], "structure": {"cell": {"a": 8.148, "c": 8.56}, "sites": [["Pb", "8c", 0.2385, 0.2385, 0], ["Zr", "2a", 0, 0, 0.2901], ["Zr", "4b", 0, 0.5, 0.2836], ["Ti", "2a", 0, 0, 0.774], ["O", "2a", 0, 0, 0.0598], ["O", "2a", 0, 0, 0.57], ["O", "4b", 0, 0.5, 0.0535], ["O", "8d", 0.2405, 0, 0.8204], ["O", "8d", 0.2511, 0, 0.3276]], "relaxed_in": "r²SCAN", "starting_structure": "an ordered model of a disordered alloy, made by putting other elements into a structure from the Materials Project or the Crystallography Open Database and relaxing it with the learned potential PET-OMat"}, "values": {"band_gap_eV": 3.61, "gap_type": null, "least_direct_gap_eV": null, "numerical_error_eV": 0.31, "quasiparticle_weight_at_valence_top": 0.77, "quasiparticle_weight_at_conduction_bottom": 0.83, "gap_between_the_same_states_in_r²SCAN_eV": 2.71, "gap_between_the_same_states_with_bare_exchange_eV": null, "band_gap_with_spin_orbit_eV": 3.35}, "ground_state": {"method": "r²SCAN", "program": "dft", "energy_above_hull_meV_per_atom": 40, "band_gap_eV": 2.71, "band_gap_with_spin_orbit_eV": 2.44, "magnetic_order": "none"}, "notes_on_the_results": {"notes": ["On 27 k-points, with the screening and the empty bands cut off at 100 eV, G₀W₀'s gap is an unconverged 3.10 eV between the final edge states. Extrapolating the mesh, from 8 and 27 points, changes that by 0.00 eV. The DFT code's own correction for the incomplete basis, taken from two further runs on that finer mesh, one without it and one with it and with the program's own choice of bands and screening cutoff, changes it by +0.51 eV. An edge lies between the mesh's points, where the correction is interpolated. The numerical error is about ±0.31 eV, mostly from the basis. The basis's share of that error isn't measured for this crystal, but is taken as 40% of the correction, and at least 0.25 eV.", "An edge lies at a k-point that only the coarser mesh has, so the gap with bare exchange isn't given.", "The compact d levels of Ti converge very slowly with the basis in GW, so where they form a band edge, the gap rests on the DFT code's correction for that basis, and may be off by a few tenths of an eV. Its accuracy isn't established for Ti, where the error may be larger.", "As is usual, this G₀W₀ takes only the self-energy's diagonal, and linearises the quasiparticle equation. The weights Z are from the runs without the basis correction.", "The DFT code gives the quasiparticle levels and their correction for the basis, and our own scripts extrapolate them in k-points and interpolate them onto a denser mesh of k-points.", "The remaining notes are on the crystal's structure and ground state.", "Another structure of this formula, one from the Materials Project in space group Pm, lies 9 meV per atom below the crystal."]}, "run_times": {"this_property": ["G₀W₀@r²SCAN quasiparticle energies with their ground state (20 atoms, 2×2×2 k-mesh, 733 bands, 100 eV screening cutoff): 26 s on 4 vCPUs (AMD EPYC).", "G₀W₀@r²SCAN quasiparticle energies with their ground state (20 atoms, 3×3×3 k-mesh, 733 bands, 100 eV screening cutoff): 28 s on 16 vCPUs (AMD EPYC).", "r²SCAN single point with band energies, 2 runs (20 atoms, 32 k-points): 14 s (bands at 5 k-points) and 17 s (bands at 1 k-point) on 4 vCPUs.", "G₀W₀@r²SCAN quasiparticle energies without the basis correction, with their ground state (20 atoms, 3×3×3 k-mesh, 733 bands, 100 eV screening cutoff): 1.8 min on 4 vCPUs (Intel Xeon).", "G₀W₀@r²SCAN quasiparticle energies with the basis correction, with their ground state (20 atoms, 3×3×3 k-mesh, 499 bands, 100 eV screening cutoff): 1.9 min on 4 vCPUs (Intel Xeon).", "r²SCAN+SOC single point with band energies (20 atoms, 32 k-points, with a search for the band edges over many further k-points): 25 s on 16 vCPUs (AMD EPYC).", "Together these used 33 vCPU-minutes."]}}